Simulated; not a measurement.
{"formula": "Cu2ZnSnSeS3", "space_group": "P1", "property": "point defect", "of": {"defect": "Zn vacancy"}, "method": {"name": "HSE06 supercell at one k-point, with the atoms held where r²SCAN left them after a search in PBEsol, and corrected for its size", "program": "VASP 6.6.1, with our DFT code for the band gap and the permittivities, our DFT code for the step to the valence-band top, and pydefect 0.10.1 for the correction", "known_error": "This sort of defect wasn't checked systematically, but donors' levels deeper than 0.1 eV were 0.3 eV from measured ones on average, and anion vacancies' 0.5 eV. Any check of this hybrid's levels against measurement, here or in the notes, used r²SCAN's step from the supercell's highest filled level to the valence-band top. None was repeated with the hybrid's own step, which is used here. That step is calculated in our DFT code, and is taken to be the same in VASP."}, "notes": ["Charges from +2 to −2 were calculated, in a supercell of 48 atoms whose images lie 10.3 Å apart. There, at one mean-value k-point, away from Γ, VASP relaxed 35 defect structures with PBEsol, and then, with r²SCAN, the best at each charge that the defect held. A relaxation stops, often at its first step in the second functional, once it is predicted to gain under 4 meV more in the first or 8 meV in the second, and that gain is counted. One that runs out of steps may have up to 50 meV left. The size correction (after Kumagai and Oba) uses a static permittivity of 11.3 to 12.0 by axis, from our DFT code's perturbation theory with r²SCAN. That functional gives this crystal a direct gap of only 0.37 eV, so the permittivity is a rough one, from a coarse k-mesh that avoids the points of high symmetry.", "At a charge of 0 or above, the vacancy's holes can bond the anions around it in many ways. So further starting structures brought those anions together, or moved one towards the empty site. The most promising new structures, if any, were also relaxed in r²SCAN, and count where it finds them clearly lower. A still lower one isn't ruled out.", "The remaining notes are on the crystal's structure and ground state.", "r²SCAN puts Cu's and Ag's filled d levels too high, so such a compound's gap is typically 0.6 to 1.1 eV too narrow, and can close."], "values": {"host_band_gap_eV": 1.16, "stable_charges": [0, -1, -2], "transition_levels": [{"charges": "0/-1", "above_valence_band_eV": null, "below_conduction_band_eV": null}, {"charges": "-1/-2", "above_valence_band_eV": null, "below_conduction_band_eV": null}]}, "structure": {"cell": {"a": 5.484, "b": 5.479, "c": 6.722, "alpha": 114.16, "beta": 114.22, "gamma": 89.84}, "sites": [["Cu", "1a", 0, 0, 0], ["Cu", "1a", 0.2061, 0.736, 0.4715], ["Zn", "1a", 0.4732, 0.5179, 0.9916], ["Sn", "1a", 0.7311, 0.2601, 0.4845], ["Se", "1a", 0.5979, 0.1151, 0.7468], ["S", "1a", 0.1143, 0.6496, 0.7428], ["S", "1a", 0.3364, 0.3847, 0.2277], ["S", "1a", 0.8604, 0.8702, 0.2272]], "relaxed_in": "r²SCAN", "starting_structure": "a calculated one from the Materials Project"}, "ground_state": {"method": "r²SCAN", "program": "our DFT code", "energy_above_hull_meV_per_atom": 13, "magnetic_order": "none"}, "notes_on_the_results": {"notes": ["VASP then ran HSE06 on four of the defect's structures and on the perfect cell, with the atoms held. Those are the states that were stable in r²SCAN or might become so, and the hybrid hasn't tested any other charge. The valence-band top is the perfect cell's highest level, moved by HSE06's own step from its k-point to the true top, and the gap of 1.2 eV is HSE06's by our DFT code. These values leave out spin–orbit coupling, which hardly changes the ground state's gap. The step from the perfect cell's highest filled level to the valence-band top is 0.41 eV, by two HSE06 runs in our DFT code on r²SCAN's structures: the perfect supercell at its one k-point, and the crystal's own cell on a k-mesh. Having only one k-point shifts that level, usually downwards through the exact exchange, and counting the step from it cancels that error.", "A hybrid can put a charge's structures and spins in another order than r²SCAN does, and tends to favour bonds between anions. So any other one that r²SCAN had relaxed was to be repeated too, if by r²SCAN's differences of energy it would come within 0.2 eV of being stable in HSE06, within 0.5 eV at a charge that HSE06 hadn't yet run, or within 0.8 eV where it has more such bonds than r²SCAN's choice. None came so near.", "As the Fermi level rises through the gap, the defect's charge goes from 0 to −1, then −2. No positive state was found to be stable in the gap (though the crossing (+1/0) lies only 0.13 eV inside the valence band).", "At a charge of −2, its 3 nearest S (at first 2.35 Å away) move about 0.05 Å inwards, and its nearest Se (at first 2.45 Å away) moves about 0.2 Å inwards. At a charge of −1, with one unpaired electron and 59% of the atoms' spin on four Cu, two S and one Se, its 3 nearest S (at first 2.35 Å away) move about 0.05 Å inwards, and its nearest Se (at first 2.45 Å away) moves about 0.2 Å inwards. At a charge of 0, its 3 nearest S (at first 2.35 Å away) move by up to 0.5 Å inwards, and its nearest Se (at first 2.45 Å away) moves about 0.65 Å inwards, and one S and one Se have formed a bond of 2.34 Å.", "Separate calculations, on this crystal or similar ones, suggest that, at a charge of −2, the vacancy may have a lower structure than this search found, in which an atom of another element has left its own site for the empty one. So the values that this is estimated to change most aren't given, and others may be off by some tenths of an eV. The other values and notes are for the structures that were found, which may persist behind a barrier that wasn't calculated."]}, "run_times": {"this_property": ["Our DFT code, r²SCAN single point (8 atoms, 72 k-points): 13 s on 4 vCPUs (AMD EPYC).", "Our DFT code, HSE06 single point with band energies (8 atoms, 100 k-points, bands at 2 k-points): 2.4 min on 16 vCPUs (AMD EPYC).", "Our DFT code, r²SCAN single point with band energies (8 atoms, 160 k-points, bands at 4 k-points): 27 s on 4 vCPUs (AMD EPYC).", "Our DFT code, r²SCAN DFPT permittivity and Born charges with their ground state (8 atoms, 4×4×4 k-mesh): 95 s on 16 vCPUs (AMD EPYC).", "Our DFT code, r²SCAN DFPT Γ-point phonons with their ground state (8 atoms, 4×4×4 k-mesh): 40 s on 16 vCPUs (AMD EPYC).", "pydefect, finite-size charge corrections, 31 runs: 2 to 4 s each on 4 vCPUs, summing to 82 s.", "Our DFT code, HSE06 single point of the perfect supercell for the step to the valence-band top (48 atoms, 1 k-point): 9 s on 16 vCPUs (Intel Xeon).", "Our DFT code, HSE06 single point with band edges for the step to the valence-band top (8 atoms, 125 k-points): 12 s on 16 vCPUs (Intel Xeon).", "Its runs, timed or not, include those on the perfect crystal, and the semilocal search for the defect's structures."]}}